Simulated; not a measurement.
{"formula": "Cd2GeSiAs4", "space_group": "I-4", "property": "dielectric response", "method": {"name": "r²SCAN perturbation theory for the field, and r²SCAN+rVV10 finite displacements for the vibrations, at 0 K", "program": "dft", "known_error": "In our tests against measurements, in r²SCAN, electronic permittivities of main-group and closed-shell compounds were typically 4% too high (65 crystals), and static ones under 20 were 4% off (85, mostly measured at room temperature)."}, "notes": ["In our tests on crystals that have gaps under 1.5 eV and no Pb or Bi, the electronic permittivity was up to 40% off.", "The indices and the reflectance, at normal incidence, hold well below the gap and above the vibrations, and the polarisability is by Clausius and Mossotti's relation. A single permittivity is a mean over directions, and the single index and the reflectance follow from the mean electronic permittivity. The principal indices are listed lowest first, and the birefringence is their spread.", "Tensors have x along a and y in the plane of a and b, and a Born tensor is that of the atom at its site's listed position, with a row for each direction of the field. An element's sites are numbered in the structure's order.", "The listed frequencies are harmonic, at Γ and transverse, with each degenerate set given once. Stability away from Γ wasn't calculated.", "The static permittivity is for a cell that keeps its shape, so it leaves out any part from a piezoelectric strain."], "caution": "Some of these results are doubtful; see the notes after them.", "structure": {"cell": {"a": 5.927, "c": 11.061}, "sites": [["Cd", "2a", 0, 0, 0], ["Cd", "2c", 0, 0.5, 0.25], ["Ge", "2b", 0, 0, 0.5], ["Si", "2d", 0, 0.5, 0.75], ["As", "8g", 0.2158, 0.2557, 0.6278]], "relaxed_in": "r²SCAN+rVV10", "starting_structure": "a calculated one from the Open Quantum Materials Database"}, "values": {"static_permittivity": 15.0, "electronic_permittivity": 12.6, "ionic_permittivity": 2.35, "refractive_index": 3.55, "principal_refractive_indices": [3.538, 3.538, 3.583], "birefringence": 0.045, "reflectance_below_the_gap": 0.314, "electronic_polarisability_Å3_per_formula_unit": 36.9, "static_permittivity_tensor": [[15.0, 0, 0], [0, 15.0, 0], [0, 0, 14.9]], "electronic_permittivity_tensor": [[12.5, 0, 0], [0, 12.5, 0], [0, 0, 12.8]], "born_charges_e": [{"site": "Cd1", "mean": 2.19, "tensor": [[2.32, 0.02, 0], [-0.02, 2.32, 0], [0, 0, 1.93]]}, {"site": "Cd2", "mean": 2.12, "tensor": [[2.34, -0.03, 0], [0.03, 2.34, 0], [0, 0, 1.69]]}, {"site": "Ge", "mean": 2.09, "tensor": [[2.02, -0.14, 0], [0.14, 2.02, 0], [0, 0, 2.21]]}, {"site": "Si", "mean": 1.94, "tensor": [[1.94, 0.42, 0], [-0.42, 1.94, 0], [0, 0, 1.94]]}, {"site": "As", "mean": -2.08, "tensor": [[-2.13, 0.04, 0.21], [0.18, -2.18, -0.17], [0.26, -0.03, -1.94]]}], "infrared_active_frequencies_cm-1": [46, 72, 78, 103, 169, 197, 199, 208, 260, 261, 375, 381], "permittivity_that_each_adds": [0.06, 0.01, 0.07, 0.25, 0.53, 0.23, 0.38, 0.01, 0.3, 0.08, 0.13, 0.31], "other_optical_frequencies_cm-1": [185, 193, 216], "highest_polar_longitudinal_frequency_cm-1": 389}, "ground_state": {"method": "r²SCAN+rVV10", "program": "dft", "energy_above_hull_meV_per_atom": 0, "magnetic_order": "none"}, "notes_on_the_results": {"notes": ["The least direct gap is only 0.65 eV in r²SCAN, whose gaps are usually too narrow, so the electronic permittivity and the figures that follow from it may be too large. In our tests r²SCAN's ε∞ was 7% above measurement in GaAs, but 29% in Cu₂O, whose band edge has d states.", "Of the 2.35 that the ions add to the mean permittivity, 0.53 comes from the vibration at 169 cm⁻¹ (kinetic energy 41% Cd, 41% As and 11% Ge), 0.38 from that at 199 cm⁻¹ (65% As, 24% Cd and 11% Ge) and 0.31 from that at 381 cm⁻¹ (80% Si and 19% As). The lowest vibration that adds 0.1 or more is at 103 cm⁻¹ (44% As, 27% Cd and 22% Ge), and adds 0.25. The polar vibrations' mean frequency, weighted by what each adds and taken over inverse squares, is 171 cm⁻¹. That leaves out those under 78 cm⁻¹, which together add only 0.07.", "The lowest optical vibration's kinetic energy is 62% Cd and 34% As, and the highest one's 80% Si and 19% As.", "The remaining notes are on the crystal's structure and ground state.", "At its size, the gap in r²SCAN+rVV10 is typically 20 to 40% too narrow, by our tests, and can be under half the real one."]}, "run_times": {"this_property": ["r²SCAN+rVV10 finite-difference Γ-point phonons with their ground state (8 atoms, 200 k-points): 1.9 min on 16 vCPUs (AMD EPYC).", "r²SCAN DFPT permittivity and Born charges with their ground state (8 atoms, 200 k-points, further k-points of its own for the field's response): 1.8 min on 16 vCPUs (AMD EPYC).", "Together these used 60 vCPU-minutes."]}}